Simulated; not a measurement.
{"formula": "TlCu2ZrF8", "space_group": "C2/m", "property": "band gap", "method": {"name": "HSE06, without phonons or spin–orbit coupling", "program": "dft", "known_error": "In our tests on 44 magnetic insulators of 3d metals, HSE06 missed the measured gap, mostly an edge of absorption, by 0.7 eV on average, and was usually too wide."}, "notes": ["Spin–orbit coupling, which is left out, may narrow or close this gap.", "In our tests on 202 insulators with thallium, it took 0.15 eV off the gap in the median, and up to 1.0.", "HSE06 with spin–orbit coupling isn't set up here for magnets.", "Coordinates of k are in the reciprocal axes of the conventional cell.", "The remaining notes are on the crystal's structure and ground state.", "Without a U, r²SCAN can turn an insulating oxide or halide with moments into a metal.", "r²SCAN can give a metal moments that are too large, or that the real one lacks, and can choose the wrong order."], "caution": "The crystal's structure or ground state is in some doubt; see the notes after the results.", "values": {"band_gap_eV": 0.5, "gap_type": "direct", "valence_top_at": "zone-boundary point k = (0.5, 0.5, −0.5)", "conduction_bottom_at": "zone-boundary point k = (0.5, 0.5, −0.5)", "least_direct_gap_eV": 0.5, "band_gap_with_spin_orbit_eV": null, "sizes_of_the_largest_moments_within_atomic_spheres_μB": {"Cu": 0.43}}, "structure": {"cell": {"a": 8.169, "b": 6.321, "c": 7.959, "beta": 110.22}, "sites": [["Tl", "2a", 0, 0, 0], ["Cu", "4i", 0.4566, 0, 0.7949], ["Zr", "2c", 0, 0, 0.5], ["F", "4i", 0.2614, 0, 0.5626], ["F", "4i", 0.3416, 0, 0.9844], ["F", "8j", 0.0303, 0.2203, 0.6912]], "relaxed_in": "r²SCAN", "starting_structure": "a calculated one from the Alexandria database"}, "ground_state": {"method": "r²SCAN", "program": "dft", "energy_above_hull_meV_per_atom": 119, "band_gap_eV": 0.0, "band_gap_with_spin_orbit_eV": 0.0, "magnetic_order": "ferromagnetic", "kind_of_order_is_decided_in_this_method": false}, "notes_on_the_results": {"notes": ["Both edges belong to the minority spin.", "The remaining notes are on the crystal's structure and ground state.", "The magnetic order is undecided, since the lowest states are too close to rank with confidence.", "The ground state's Fermi level lies about 0.2 eV above a gap of about 0.9 eV, with 1 electron between them for every 12 atoms, and about 0.2 eV below a gap of about 1.9 eV, with 1 hole between them for every 12 atoms."]}, "run_times": {"this_property": ["HSE06 single point with band energies, 3 runs (12 atoms, 98 k-points, spin-polarised): from 62 s to 1.9 min (both of those: bands at 7 k-points) on 16 vCPUs (Intel Xeon), summing to 4.0 min.", "PBEsol+U single point, 2 runs (12 atoms, 16 k-points, spin-polarised): 8 to 9 s each on 4 vCPUs (Intel Xeon).", "PBEsol+U search for the lowest filling of the orbitals (12 atoms, 16 k-points, spin-polarised, light settings): 41 s on 4 vCPUs (Intel Xeon).", "Together these used 68 vCPU-minutes."]}}